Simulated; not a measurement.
{"formula": "ScPtCu", "space_group": "Cmcm", "property": "Bader charges", "method": {"name": "r²SCAN, with Bader's analysis of the density", "program": "our DFT code", "known_error": "In our tests on over 100 crystals, our DFT code's and VASP's mean charges of an element differed by 0.01 e in the median, and by about 0.3 e at most, in perchlorates, where our DFT code's match a calculation with all the electrons."}, "notes": ["A Bader charge is not an oxidation state: in a salt it's usually smaller, and in an alloy it also counts how the atoms share the space.", "Our own script averages the atoms' charges, and gives any maximum of the density on a bond between two like atoms of a non-metal or metalloid to those atoms.", "Electrons between the atoms, as in an electride, count as an atom's unless the density has a maximum there.", "The values leave out spin–orbit coupling."], "values": {"mean_charges_e": {"Sc": 1.64, "Pt": -1.42, "Cu": -0.22}, "mean_basin_volumes_Å3": {"Sc": 9.8, "Pt": 22.8, "Cu": 13.9}}, "structure": {"cell": {"a": 3.685, "b": 12.495, "c": 4.037}, "sites": [["Sc", "4c", 0, 0.0959, 0.25], ["Pt", "4c", 0, 0.413, 0.25], ["Cu", "4c", 0, 0.7518, 0.25]], "relaxed_in": "r²SCAN", "starting_structure": "a calculated one from the Alexandria database"}, "ground_state": {"method": "r²SCAN", "program": "our DFT code", "energy_above_hull_meV_per_atom": 66, "magnetic_order": "none"}, "run_times": {"this_property": ["Our DFT code, r²SCAN single point with Bader charges (6 atoms, 900 k-points): 20 s on 4 vCPUs (AMD EPYC)."]}}